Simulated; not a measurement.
{"material": "amorphous Zr₀.₉Al₀.₁O₁.₉₅ on AlGaAs₂", "family": "amorphous insulators on silicon, germanium and other cubic channels", "design": {"channel": "AlGaAs2", "host": "Zr", "guest": "Al", "share": 0.1, "nitrogen": 0}, "what": "one periodic stack of amorphous Zr₀.₉Al₀.₁O₁.₉₅ and AlGaAs₂(001), with two interfaces", "formula": "Al28Ga24Zr39As40O96", "method": "A stack is periodic, with two abrupt interfaces on AlGaAs₂(001), and has no native oxide, interlayer, hydrogen or fixed charge. Both of the channel's faces end in Al and Ga. The insulator has just enough extra anions to take the electrons of the faces' cut bonds. The channel is an unstrained, ordered cell of eight atoms, and not a random alloy. The insulator was melted and quenched between the faces by the learned potential PET-MAD, with every mass set to 25 u, under restraints that keep the channel whole, its back bonds free of anions, the anions apart and the film unpolarised. Then r²SCAN relaxed it for up to about eight steps at one k-point, with the channel's inner planes held, and lined up the two sides by the potentials at their atoms. The insulator's edges are medians over 6 cells of the glass alone, which PET-MAD quenched and r²SCAN relaxed. They are from PBE0 with 1/ε∞ of exact exchange, in one snapshot of PET-MAD's zero-point and 300 K vibrations. The channel's edges are HSE06's at r²SCAN's lattice, with the valence edge raised as spin–orbit coupling raises r²SCAN's. The code is our DFT code, but for the channel's lattice and spin–orbit shift and the glass's ε∞, which are VASP's.", "check_against_measurements": {"summary": "This method failed its check, against internal photoemission from one group on 12 channels and photoemission from seven groups on silicon. Between channels, a change in the insulator's conduction edge over the channel's valence edge was 0.68 eV off (root mean square), where 0.5 was allowed and predicting no change gives 0.70. A change of insulator was 0.69 eV off for electrons, against 0.64, and 0.87 for holes, against 0.92. Without silica, both were about twice as far off as predicting no change. Against internal photoemission, the conduction edges of insulators other than silica lay 0.5 eV too low on silicon, on average, and 0.5 eV too high on germanium. Barriers for holes were 0.7 eV too high on average, and Al₂O₃'s and HfO₂'s on silicon 0.9 to 2.3 eV too high. Nine of the alloy channels weren't compared, SiGe among them. The channel's gap, which the barrier for electrons subtracts, is unchecked, as are the density, the permittivity and the bonds.", "properties": {}}, "caveats": ["The potential feels no long-range field, and it sets where the ions near the interface end up, and so the interface's dipole. Melting eight pairs again in r²SCAN moved their mean barriers by up to 0.7 eV, and the standard errors leave that out.", "A stack has a gap if r²SCAN gives it over 0.3 eV at its one k-point. The others are averaged in, and the mean is unsound if they are the majority.", "By our own rule, a cell is partly crystallised if its cations' strongest Bragg peak is over half a perfect crystal's. Glassy ones have 0.15 to 0.4 of it, and some lie between.", "The hybrid's gaps of these glasses can miss those of real films by about 2 eV either way. Silica's is 9.9 eV against a measured 8.9 (Afanas'ev and Stesmans, 2000)."], "this_stack": {"electron_barrier_ev": 0.748, "hole_barrier_ev": 3.162, "r2scan_gap_at_one_k_point_ev": 1.762}, "mean_of_all_stacks": {"electron_barrier_ev": 0.97, "hole_barrier_ev": 2.939, "percent_with_a_gap": 100.0}, "partly_crystallised": false, "strongest_bragg_peak_of_the_cations": 0.252, "mean_atom_of_the_channel_faces": {"bonds_to_insulator_anions": 2.062, "bonds_to_insulator_cations": 0.188, "bonds_along_the_face": 0.0, "share_with_under_four_bonds": 0.0}, "largest_force_left_ev_angstrom": 0.111, "quench_ps": 13.8, "structure_from_learned_potential": {"lattice_angstrom": [[11.347, 0.0, 0.0], [0.0, 11.347, 0.0], [0.0, 0.0, 30.571]], "sites_fractional": [["Al", 0.0067, 0.0415, 0.4656], ["Ga", 0.2425, 0.2437, 0.4591], ["Al", 0.9962, 0.5177, 0.4667], ["Ga", 0.2259, 0.7418, 0.4575], ["Al", 0.5176, 0.0079, 0.4779], ["Ga", 0.7714, 0.3071, 0.4663], ["Al", 0.5157, 0.5218, 0.4767], ["Ga", 0.7202, 0.7208, 0.4608], ["As", 0.1254, 0.3855, 0.4182], ["As", 0.3912, 0.1243, 0.4228], ["As", 0.1138, 0.8895, 0.4188], ["As", 0.3794, 0.6246, 0.4227], ["As", 0.6157, 0.3896, 0.4212], ["As", 0.8648, 0.1417, 0.4191], ["As", 0.6123, 0.8748, 0.421], ["As", 0.8717, 0.6269, 0.4158], ["Al", 0.0015, 0.2545, 0.3725], ["Ga", 0.2553, 0.0036, 0.3734], ["Al", 0.9988, 0.7536, 0.3714], ["Ga", 0.2538, 0.5008, 0.3726], ["Al", 0.5035, 0.2524, 0.3731], ["Ga", 0.7472, 0.0006, 0.3745], ["Al", 0.4978, 0.7496, 0.3724], ["Ga", 0.7492, 0.4997, 0.3711], ["As", 0.1246, 0.125, 0.3248], ["As", 0.3754, 0.375, 0.3248], ["As", 0.1246, 0.625, 0.3248], ["As", 0.3754, 0.875, 0.3248], ["As", 0.6246, 0.125, 0.3248], ["As", 0.8754, 0.375, 0.3248], ["As", 0.6246, 0.625, 0.3248], ["As", 0.8754, 0.875, 0.3248], ["Al", 0.0, 0.0, 0.2784], ["Ga", 0.25, 0.25, 0.2784], ["Al", 0.0, 0.5, 0.2784], ["Ga", 0.25, 0.75, 0.2784], ["Al", 0.5, 0.0, 0.2784], ["Ga", 0.75, 0.25, 0.2784], ["Al", 0.5, 0.5, 0.2784], ["Ga", 0.75, 0.75, 0.2784], ["As", 0.1246, 0.375, 0.232], ["As", 0.3754, 0.125, 0.232], ["As", 0.1246, 0.875, 0.232], ["As", 0.3754, 0.625, 0.232], ["As", 0.6246, 0.375, 0.232], ["As", 0.8754, 0.125, 0.232], ["As", 0.6246, 0.875, 0.232], ["As", 0.8754, 0.625, 0.232], ["Al", 0.0, 0.25, 0.1856], ["Ga", 0.25, 0.0, 0.1856], ["Al", 0.0, 0.75, 0.1856], ["Ga", 0.25, 0.5, 0.1856], ["Al", 0.5, 0.25, 0.1856], ["Ga", 0.75, 0.0, 0.1856], ["Al", 0.5, 0.75, 0.1856], ["Ga", 0.75, 0.5, 0.1856], ["As", 0.1246, 0.125, 0.1392], ["As", 0.3754, 0.375, 0.1392], ["As", 0.1246, 0.625, 0.1392], ["As", 0.3754, 0.875, 0.1392], ["As", 0.6246, 0.125, 0.1392], ["As", 0.8754, 0.375, 0.1392], ["As", 0.6246, 0.625, 0.1392], ["As", 0.8754, 0.875, 0.1392], ["Al", 0.9974, 0.9998, 0.0917], ["Ga", 0.2578, 0.2473, 0.0942], ["Al", 0.0044, 0.4963, 0.0917], ["Ga", 0.2569, 0.7474, 0.0926], ["Al", 0.5077, 0.9914, 0.0941], ["Ga", 0.7521, 0.254, 0.0895], ["Al", 0.4992, 0.4992, 0.0897], ["Ga", 0.755, 0.748, 0.0918], ["As", 0.149, 0.3829, 0.0494], ["As", 0.385, 0.1176, 0.051], ["As", 0.1217, 0.8633, 0.0481], ["As", 0.3858, 0.6355, 0.0421], ["As", 0.6189, 0.3736, 0.0386], ["As", 0.8896, 0.1373, 0.0427], ["As", 0.6318, 0.8744, 0.0448], ["As", 0.8833, 0.6257, 0.0448], ["Al", 0.0572, 0.2445, 0.0007], ["Ga", 0.2391, 0.004, 0.0102], ["Al", 0.0286, 0.7282, 0.9947], ["Ga", 0.2476, 0.5233, 0.9958], ["Al", 0.505, 0.2159, 0.9954], ["Ga", 0.735, 0.0297, 0.004], ["Al", 0.5338, 0.7362, 0.993], ["Ga", 0.7407, 0.5227, 0.9991], ["O", 0.4734, 0.8003, 0.9474], ["O", 0.2104, 0.8044, 0.8832], ["Al", 0.0251, 0.3197, 0.6113], ["Zr", 0.397, 0.8387, 0.765], ["O", 0.2282, 0.3107, 0.7471], ["Zr", 0.3247, 0.3783, 0.8041], ["Zr", 0.8512, 0.6917, 0.5586], ["O", 0.1896, 0.2669, 0.6103], ["O", 0.7756, 0.9934, 0.9468], ["Zr", 0.7776, 0.9622, 0.5358], ["Zr", 0.3062, 0.9134, 0.5597], ["Zr", 0.62, 0.9692, 0.7001], ["O", 0.9325, 0.5683, 0.7792], ["Al", 0.1335, 0.1866, 0.5354], ["O", 0.6939, 0.3835, 0.6285], ["Zr", 0.6114, 0.4314, 0.5684], ["Zr", 0.3771, 0.8684, 0.9013], ["O", 0.4157, 0.8031, 0.5921], ["O", 0.1039, 0.6, 0.9767], ["O", 0.5912, 0.5042, 0.8866], ["O", 0.9407, 0.3654, 0.879], ["O", 0.2636, 0.2721, 0.5229], ["O", 0.6489, 0.7184, 0.848], ["O", 0.6343, 0.0711, 0.7599], ["O", 0.5472, 0.8766, 0.6519], ["O", 0.7918, 0.92, 0.692], ["Zr", 0.7539, 0.3685, 0.8801], ["O", 0.0178, 0.763, 0.5708], ["O", 0.0192, 0.2823, 0.5521], ["O", 0.4486, 0.6771, 0.6744], ["Zr", 0.1467, 0.0895, 0.6302], ["Zr", 0.1441, 0.9191, 0.8287], ["O", 0.908, 0.6647, 0.6294], ["O", 0.1201, 0.5514, 0.8877], ["O", 0.7992, 0.0388, 0.5933], ["O", 0.5292, 0.4671, 0.6916], ["O", 0.0134, 0.3518, 0.9642], ["Zr", 0.605, 0.6138, 0.7192], ["Zr", 0.1388, 0.6858, 0.7556], ["O", 0.3555, 0.2624, 0.8635], ["O", 0.6276, 0.6166, 0.4933], ["O", 0.2606, 0.0236, 0.869], ["O", 0.4886, 0.3256, 0.6017], ["O", 0.6168, 0.1241, 0.976], ["O", 0.4144, 0.7061, 0.8644], ["O", 0.4014, 0.2455, 0.9534], ["Zr", 0.8876, 0.9042, 0.9079], ["O", 0.983, 0.1827, 0.6358], ["O", 0.6811, 0.1277, 0.6687], ["O", 0.68, 0.6661, 0.6626], ["O", 0.9656, 0.8222, 0.9571], ["O", 0.4694, 0.4394, 0.5237], ["Zr", 0.5259, 0.596, 0.8259], ["O", 0.2218, 0.5416, 0.7968], ["O", 0.1202, 0.139, 0.4805], ["O", 0.8149, 0.7896, 0.5052], ["O", 0.4112, 0.9755, 0.5174], ["Zr", 0.6522, 0.0995, 0.9056], ["Zr", 0.8527, 0.0675, 0.652], ["O", 0.6473, 0.6445, 0.9712], ["O", 0.1689, 0.0542, 0.5643], ["O", 0.1604, 0.1366, 0.9852], ["O", 0.6883, 0.5869, 0.7798], ["O", 0.2673, 0.79, 0.7205], ["O", 0.9132, 0.3859, 0.4794], ["O", 0.0063, 0.997, 0.8719], ["Zr", 0.5999, 0.25, 0.7828], ["O", 0.744, 0.3485, 0.5298], ["O", 0.7333, 0.3399, 0.8145], ["O", 0.119, 0.6209, 0.4774], ["O", 0.4624, 0.6623, 0.7693], ["O", 0.5093, 0.5663, 0.6007], ["Zr", 0.3549, 0.8313, 0.6597], ["Zr", 0.1905, 0.4106, 0.6885], ["O", 0.7215, 0.8137, 0.5796], ["O", 0.9592, 0.5544, 0.5283], ["O", 0.3456, 0.4761, 0.95], ["Zr", 0.3347, 0.1233, 0.7281], ["O", 0.0194, 0.7746, 0.8045], ["Zr", 0.9272, 0.908, 0.7431], ["O", 0.1744, 0.1271, 0.6988], ["O", 0.4951, 0.4147, 0.7946], ["O", 0.2037, 0.7541, 0.6302], ["O", 0.2965, 0.0076, 0.7855], ["Zr", 0.1324, 0.6458, 0.5426], ["O", 0.5853, 0.8438, 0.7498], ["O", 0.8027, 0.853, 0.7869], ["O", 0.7306, 0.5741, 0.5822], ["O", 0.9504, 0.3211, 0.7465], ["O", 0.8534, 0.7439, 0.884], ["O", 0.2923, 0.982, 0.6292], ["O", 0.1677, 0.5652, 0.7108], ["Zr", 0.4051, 0.0888, 0.8353], ["O", 0.018, 0.958, 0.6435], ["O", 0.8074, 0.4985, 0.9409], ["Zr", 0.5873, 0.7347, 0.6112], ["Zr", 0.4411, 0.3879, 0.9073], ["O", 0.9298, 0.0078, 0.5121], ["Zr", 0.8435, 0.6831, 0.8158], ["O", 0.6769, 0.3093, 0.7299], ["Zr", 0.5919, 0.2902, 0.6698], ["O", 0.2254, 0.5149, 0.5648], ["O", 0.2904, 0.968, 0.9536], ["Zr", 0.3268, 0.3739, 0.5741], ["O", 0.0583, 0.9935, 0.776], ["Al", 0.4396, 0.5354, 0.6507], ["Zr", 0.9971, 0.4834, 0.9251], ["O", 0.9208, 0.0823, 0.7211], ["Zr", 0.7091, 0.6397, 0.9038], ["O", 0.246, 0.7759, 0.8023], ["Zr", 0.8146, 0.5183, 0.6418], ["O", 0.7763, 0.5099, 0.7063], ["O", 0.3152, 0.4492, 0.6436], ["O", 0.4743, 0.9145, 0.8253], ["O", 0.0401, 0.403, 0.661], ["O", 0.4664, 0.0406, 0.9004], ["Zr", 0.0387, 0.7825, 0.6421], ["O", 0.7271, 0.9587, 0.8682], ["O", 0.8075, 0.1897, 0.8885], ["O", 0.0184, 0.7782, 0.7118], ["O", 0.6044, 0.2867, 0.9071], ["O", 0.2384, 0.7814, 0.5206], ["O", 0.4155, 0.9649, 0.7124], ["Zr", 0.2447, 0.6371, 0.855], ["Al", 0.9023, 0.3893, 0.5387], ["Zr", 0.8261, 0.4331, 0.7615], ["O", 0.9065, 0.4179, 0.5966], ["O", 0.8069, 0.5423, 0.8593], ["O", 0.4153, 0.2072, 0.7825], ["Zr", 0.2747, 0.1341, 0.9266], ["O", 0.0686, 0.2025, 0.814], ["O", 0.5905, 0.1265, 0.837], ["O", 0.3675, 0.4909, 0.8571], ["O", 0.1325, 0.2142, 0.9059], ["Zr", 0.9941, 0.1921, 0.8707], ["Zr", 0.649, 0.9428, 0.8086], ["O", 0.4434, 0.2119, 0.6916], ["O", 0.6478, 0.0399, 0.505], ["Zr", 0.0489, 0.1786, 0.7496]]}, "structure_after_r2scan": {"lattice_angstrom": [[11.347, 0.0, 0.0], [0.0, 11.347, 0.0], [0.0, 0.0, 30.571]], "sites_fractional": [["Al", 0.0009, 0.0331, 0.4649], ["Ga", 0.235, 0.2344, 0.4599], ["Al", 0.9936, 0.5099, 0.4695], ["Ga", 0.2174, 0.729, 0.4589], ["Al", 0.5103, 0.0015, 0.4758], ["Ga", 0.7719, 0.2995, 0.4663], ["Al", 0.52, 0.5174, 0.4726], ["Ga", 0.7226, 0.7191, 0.4584], ["As", 0.1243, 0.3811, 0.4192], ["As", 0.3869, 0.1224, 0.4223], ["As", 0.1131, 0.8824, 0.4197], ["As", 0.3753, 0.6219, 0.4224], ["As", 0.6197, 0.3842, 0.4196], ["As", 0.8631, 0.1382, 0.4186], ["As", 0.6133, 0.8731, 0.42], ["As", 0.8742, 0.6219, 0.4163], ["Al", 0.0002, 0.2531, 0.3726], ["Ga", 0.2528, 1.0, 0.3737], ["Al", 0.9975, 0.7509, 0.3715], ["Ga", 0.2514, 0.4982, 0.3727], ["Al", 0.5015, 0.2504, 0.3728], ["Ga", 0.7459, 0.9994, 0.3738], ["Al", 0.4955, 0.7477, 0.3725], ["Ga", 0.7499, 0.4987, 0.3708], ["As", 0.1246, 0.125, 0.3248], ["As", 0.3754, 0.375, 0.3248], ["As", 0.1246, 0.625, 0.3248], ["As", 0.3754, 0.875, 0.3248], ["As", 0.6246, 0.125, 0.3248], ["As", 0.8754, 0.375, 0.3248], ["As", 0.6246, 0.625, 0.3248], ["As", 0.8754, 0.875, 0.3248], ["Al", 0.0, 0.0, 0.2784], ["Ga", 0.25, 0.25, 0.2784], ["Al", 0.0, 0.5, 0.2784], ["Ga", 0.25, 0.75, 0.2784], ["Al", 0.5, 0.0, 0.2784], ["Ga", 0.75, 0.25, 0.2784], ["Al", 0.5, 0.5, 0.2784], ["Ga", 0.75, 0.75, 0.2784], ["As", 0.1246, 0.375, 0.232], ["As", 0.3754, 0.125, 0.232], ["As", 0.1246, 0.875, 0.232], ["As", 0.3754, 0.625, 0.232], ["As", 0.6246, 0.375, 0.232], ["As", 0.8754, 0.125, 0.232], ["As", 0.6246, 0.875, 0.232], ["As", 0.8754, 0.625, 0.232], ["Al", 0.0, 0.25, 0.1856], ["Ga", 0.25, 0.0, 0.1856], ["Al", 0.0, 0.75, 0.1856], ["Ga", 0.25, 0.5, 0.1856], ["Al", 0.5, 0.25, 0.1856], ["Ga", 0.75, 0.0, 0.1856], ["Al", 0.5, 0.75, 0.1856], ["Ga", 0.75, 0.5, 0.1856], ["As", 0.1246, 0.125, 0.1392], ["As", 0.3754, 0.375, 0.1392], ["As", 0.1246, 0.625, 0.1392], ["As", 0.3754, 0.875, 0.1392], ["As", 0.6246, 0.125, 0.1392], ["As", 0.8754, 0.375, 0.1392], ["As", 0.6246, 0.625, 0.1392], ["As", 0.8754, 0.875, 0.1392], ["Al", 0.9953, 0.9998, 0.0914], ["Ga", 0.256, 0.2479, 0.0942], ["Al", 0.0026, 0.4967, 0.0914], ["Ga", 0.2543, 0.7476, 0.0926], ["Al", 0.5056, 0.9923, 0.0935], ["Ga", 0.7499, 0.2532, 0.0898], ["Al", 0.4964, 0.5, 0.089], ["Ga", 0.7524, 0.7488, 0.0915], ["As", 0.1423, 0.3782, 0.0479], ["As", 0.3769, 0.1132, 0.0498], ["As", 0.1128, 0.8562, 0.0473], ["As", 0.3773, 0.6331, 0.0398], ["As", 0.6114, 0.3674, 0.0378], ["As", 0.8834, 0.1345, 0.0415], ["As", 0.6252, 0.8711, 0.0431], ["As", 0.8767, 0.6221, 0.0434], ["Al", 0.0502, 0.2374, 0.9996], ["Ga", 0.2326, 0.9941, 0.01], ["Al", 0.0188, 0.7225, 0.9926], ["Ga", 0.236, 0.5172, 0.9943], ["Al", 0.4936, 0.2108, 0.9939], ["Ga", 0.7267, 0.0272, 0.0029], ["Al", 0.5246, 0.7336, 0.9911], ["Ga", 0.7327, 0.5157, 0.9988], ["O", 0.4757, 0.7858, 0.9408], ["O", 0.1965, 0.7901, 0.8795], ["Al", 0.0162, 0.2935, 0.6124], ["Zr", 0.3648, 0.8183, 0.7616], ["O", 0.2106, 0.2955, 0.745], ["Zr", 0.3027, 0.3548, 0.8035], ["Zr", 0.8447, 0.6799, 0.5591], ["O", 0.1774, 0.2357, 0.6052], ["O", 0.7662, 0.9902, 0.9454], ["Zr", 0.7678, 0.9486, 0.5337], ["Zr", 0.3, 0.9026, 0.5575], ["Zr", 0.598, 0.9542, 0.7009], ["O", 0.9128, 0.5652, 0.7774], ["Al", 0.1256, 0.1712, 0.5372], ["O", 0.6826, 0.3613, 0.6275], ["Zr", 0.5982, 0.413, 0.5664], ["Zr", 0.3636, 0.8542, 0.8987], ["O", 0.4126, 0.7895, 0.5885], ["O", 0.0913, 0.5929, 0.9731], ["O", 0.5654, 0.4955, 0.8855], ["O", 0.924, 0.3577, 0.8784], ["O", 0.2568, 0.257, 0.5229], ["O", 0.6263, 0.7087, 0.8446], ["O", 0.6131, 0.0522, 0.7606], ["O", 0.5357, 0.8568, 0.6517], ["O", 0.7718, 0.9064, 0.6937], ["Zr", 0.7384, 0.3586, 0.8797], ["O", 0.0066, 0.7457, 0.5742], ["O", 0.0081, 0.2667, 0.5524], ["O", 0.4355, 0.6564, 0.6723], ["Zr", 0.1273, 0.0553, 0.6301], ["Zr", 0.1221, 0.9071, 0.828], ["O", 0.9012, 0.6438, 0.6328], ["O", 0.0972, 0.543, 0.8826], ["O", 0.7872, 0.0176, 0.5925], ["O", 0.5176, 0.4499, 0.6898], ["O", 0.0051, 0.3435, 0.9622], ["Zr", 0.5843, 0.6012, 0.717], ["Zr", 0.0726, 0.6517, 0.7616], ["O", 0.3352, 0.2482, 0.8621], ["O", 0.6259, 0.6182, 0.4886], ["O", 0.2378, 0.0105, 0.868], ["O", 0.4704, 0.3134, 0.601], ["O", 0.6051, 0.1182, 0.974], ["O", 0.3931, 0.6889, 0.8608], ["O", 0.3883, 0.2376, 0.9516], ["Zr", 0.8704, 0.8941, 0.9069], ["O", 0.9693, 0.1535, 0.6326], ["O", 0.666, 0.1085, 0.6676], ["O", 0.666, 0.6494, 0.6615], ["O", 0.9566, 0.8142, 0.9538], ["O", 0.4805, 0.4302, 0.5181], ["Zr", 0.505, 0.5799, 0.8229], ["O", 0.1868, 0.5184, 0.7888], ["O", 0.1133, 0.1302, 0.4807], ["O", 0.8159, 0.7782, 0.5053], ["O", 0.4007, 0.9662, 0.5138], ["Zr", 0.6362, 0.0914, 0.9048], ["Zr", 0.8363, 0.0434, 0.6514], ["O", 0.6377, 0.6368, 0.9714], ["O", 0.1552, 0.0315, 0.5629], ["O", 0.1537, 0.1278, 0.9844], ["O", 0.6647, 0.5717, 0.7777], ["O", 0.2574, 0.7803, 0.7129], ["O", 0.9114, 0.3782, 0.4805], ["O", 0.9862, 0.9875, 0.8697], ["Zr", 0.579, 0.2326, 0.7833], ["O", 0.7406, 0.3384, 0.5304], ["O", 0.7114, 0.3252, 0.8143], ["O", 0.1141, 0.611, 0.4815], ["O", 0.4344, 0.6418, 0.7674], ["O", 0.4974, 0.5484, 0.5995], ["Zr", 0.3471, 0.8151, 0.6565], ["Zr", 0.1729, 0.4245, 0.6961], ["O", 0.7091, 0.7969, 0.5775], ["O", 0.9527, 0.5412, 0.5311], ["O", 0.3266, 0.4699, 0.9462], ["Zr", 0.318, 0.1065, 0.7258], ["O", 0.9845, 0.7651, 0.8101], ["Zr", 0.9008, 0.9059, 0.745], ["O", 0.1586, 0.102, 0.6978], ["O", 0.4736, 0.3944, 0.7932], ["O", 0.197, 0.7315, 0.6232], ["O", 0.2749, 0.9873, 0.7837], ["Zr", 0.1295, 0.6369, 0.5482], ["O", 0.5574, 0.8246, 0.7494], ["O", 0.7747, 0.8428, 0.787], ["O", 0.7196, 0.5584, 0.5811], ["O", 0.9307, 0.3141, 0.749], ["O", 0.8232, 0.7317, 0.8853], ["O", 0.2841, 0.9646, 0.6269], ["O", 0.0984, 0.5845, 0.7], ["Zr", 0.3816, 0.0722, 0.8344], ["O", 0.0077, 0.9246, 0.6457], ["O", 0.7913, 0.4908, 0.9384], ["Zr", 0.5755, 0.7175, 0.6085], ["Zr", 0.4204, 0.3774, 0.9054], ["O", 0.9179, 0.9999, 0.51], ["Zr", 0.814, 0.6776, 0.8177], ["O", 0.6624, 0.2912, 0.7309], ["Zr", 0.5813, 0.2722, 0.6701], ["O", 0.2132, 0.4933, 0.5669], ["O", 0.2774, 0.9514, 0.9523], ["Zr", 0.3025, 0.3469, 0.5785], ["O", 0.0333, 0.9896, 0.7778], ["Al", 0.4263, 0.5148, 0.6489], ["Zr", 0.9828, 0.4774, 0.9253], ["O", 0.9049, 0.0764, 0.7192], ["Zr", 0.6803, 0.6291, 0.904], ["O", 0.2055, 0.7545, 0.7968], ["Zr", 0.7946, 0.5035, 0.6411], ["O", 0.7602, 0.4914, 0.7056], ["O", 0.2947, 0.4354, 0.6489], ["O", 0.4465, 0.897, 0.8276], ["O", 0.0515, 0.3524, 0.6656], ["O", 0.443, 0.0318, 0.8997], ["Zr", 0.0388, 0.7439, 0.6506], ["O", 0.704, 0.9465, 0.8681], ["O", 0.7907, 0.1793, 0.8857], ["O", 0.9944, 0.777, 0.7182], ["O", 0.5876, 0.277, 0.9045], ["O", 0.2318, 0.7688, 0.5212], ["O", 0.4018, 0.9529, 0.7108], ["Zr", 0.2235, 0.6246, 0.8505], ["Al", 0.8975, 0.3791, 0.5409], ["Zr", 0.8003, 0.4193, 0.7621], ["O", 0.9052, 0.4031, 0.6011], ["O", 0.7788, 0.5311, 0.8562], ["O", 0.3928, 0.1891, 0.7815], ["Zr", 0.2618, 0.1195, 0.9266], ["O", 0.0596, 0.1992, 0.8126], ["O", 0.5667, 0.1111, 0.8364], ["O", 0.3417, 0.4763, 0.8523], ["O", 0.1172, 0.1974, 0.9047], ["Zr", 0.9801, 0.1848, 0.8689], ["Zr", 0.6207, 0.9229, 0.8103], ["O", 0.4324, 0.1938, 0.6909], ["O", 0.639, 0.0316, 0.5043], ["Zr", 0.0344, 0.1719, 0.7479]]}, "definitions": "The barrier for holes is the channel's valence edge less the insulator's, and that for electrons is the insulator's conduction edge less the channel's. By our own rule, the glass's valence edge passes over one filled level for every 20 anions, which in oxides usually puts it 0.2 to 0.7 eV under the highest, and with nitrogen can put it further. Its conduction edge passes over up to as many empty levels that are spread over fewer than ten atoms.", "run_times": ["r²SCAN and HSE06 on the channel's crystal in our DFT code (8 atoms): 41 s on 16 vCPUs (AMD EPYC).", "melt, quench and vibrations of the glass with PET-MAD, 6 runs (103 atoms): 2,084 to 2,220 s each on 4 vCPUs (AMD EPYC).", "r²SCAN relaxation of the glass in our DFT code, 6 runs (103 atoms): 127 to 911 s each on 16 vCPUs (AMD EPYC, Intel Xeon).", "levels of the glass in our DFT code, once with HSE06 and twice with dielectric-dependent PBE0, 6 runs (103 atoms): 203 to 425 s each on 16 vCPUs (AMD EPYC, Intel Xeon).", "melt and quench of the insulator on the channel with PET-MAD, 10 runs (227 atoms): 588 to 1,374 s each on 16 vCPUs (AMD EPYC, Intel Xeon).", "r²SCAN relaxation of the stack in our DFT code, 10 runs (227 atoms): 173 to 424 s each on 16 vCPUs (AMD EPYC, Intel Xeon)."]}